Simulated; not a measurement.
{"formula": "Ga2S3", "space_group": "Cc", "property": "point defect", "of": {"defect": "Mg on Ga's site", "site": ["Ga", "4a", 0, 0.0663, 0]}, "method": {"name": "HSE06 supercell at one k-point, with the atoms held where r²SCAN left them after a search in PBEsol, and corrected for its size", "program": "VASP 6.6.1, with our DFT code for the band gap and the permittivities, and pydefect 0.10.1 for the correction", "known_error": "Only two deep acceptors' levels were checked, which were 0.06 and 0.13 eV deeper than measured; it binds localised holes less deeply than our study in r²SCAN, by up to 2 eV in the widest gaps."}, "notes": ["Charges from +1 to −1 were calculated, in a supercell of 50 atoms whose images lie 9.7 Å apart. There, at one mean-value k-point, away from Γ, VASP relaxed nine defect structures with PBEsol, and then, with r²SCAN, the best at each charge that the defect held. A relaxation stops, often at its first step in the second functional, once it is predicted to gain under 4 meV more in the first or 8 meV in the second, and that gain is counted. One that runs out of steps may have up to 50 meV left. The size correction (after Kumagai and Oba) uses a static permittivity of 7.8 to 11.7 by axis. Of two sites it is on the one that is lowest at a charge of −1, by 0.02 eV in PBEsol. Its other charges were started only there, and on another site its levels may differ.", "Only the nearest neighbours are listed, so longer bonds may be left out.", "The remaining notes are on the crystal's structure and ground state.", "The gap in r²SCAN is typically 20 to 30% too narrow, by our tests."], "caution": "Some of these results are doubtful; see the notes after them.", "values": {"host_band_gap_eV": 2.94, "stable_charges": [0, -1], "further_charges_may_be_stable": true, "transition_levels": [{"charges": "0/-1", "above_valence_band_eV": 0.61, "below_conduction_band_eV": 2.34}]}, "structure": {"cell": {"a": 11.254, "b": 6.459, "c": 7.059, "beta": 121.07}, "sites": [["Ga", "4a", 0, 0.0663, 0], ["Ga", "4a", 0.159, 0.4024, 0.4902], ["S", "4a", 0.0304, 0.4128, 0.1076], ["S", "4a", 0.202, 0.0894, 0.6343], ["S", "4a", 0.3631, 0.4129, 0.117]], "relaxed_in": "r²SCAN", "starting_structure": "a measured one from the Crystallography Open Database"}, "ground_state": {"method": "r²SCAN", "program": "our DFT code", "energy_above_hull_meV_per_atom": 0, "magnetic_order": "none"}, "notes_on_the_results": {"notes": ["VASP then ran HSE06 on three of the defect's structures and on the perfect cell, with the atoms held. Those are the states that were stable in r²SCAN or might become so, and the hybrid hasn't tested any other charge. The valence-band top is the perfect cell's highest level, moved by r²SCAN's step from its k-point to the true top, and the gap of 2.9 eV is HSE06's by our DFT code.", "As the Fermi level rises through the gap, the defect's charge goes from 0 to −1. (0/−1) lies 0.61 eV above the valence-band top and 2.34 eV below the conduction-band bottom. No positive state was found to be stable in the gap (but no starting structure put a second hole into the first one's distortion).", "Counting from the valence-band top, the study from r²SCAN's energies, in the same gap, has (0/−1) at 0.86 eV. That study's energy at a charge of 0 isn't plain r²SCAN's, whose self-interaction tends to spread a carrier. The trapped hole's energy is taken from its orbital, as calculated in the same structure without that carrier.", "At a charge of −1, it has 4 S at 2.33 to 2.46 Å, where Ga had 4 S at 2.20 to 2.33 Å. At a charge of 0, with one unpaired electron and 65% of the atoms' spin on one S, it has 4 S at 2.42 to 2.45 Å, where Ga had 4 S at 2.20 to 2.33 Å.", "With self-interaction taken out, the study in r²SCAN traps a hole 0.86 eV from the valence-band top, at a charge of 0. Methods can differ by half an eV or more on such a carrier, even on one structure.", "HSE06 often makes so wide a gap too narrow, by a few tenths of an eV or, in the widest, by over 2 eV, so levels may lie further from one edge or both than is given, and one just inside the true gap may be missed."]}, "run_times": {"this_property": ["Our DFT code, r²SCAN single point (10 atoms, 48 k-points): 10 s on 4 vCPUs (AMD EPYC).", "Our DFT code, HSE06 single point with band energies (10 atoms, 48 k-points, bands at 3 k-points): 65 s on 16 vCPUs (AMD EPYC).", "Our DFT code, r²SCAN single point with band energies (10 atoms, 100 k-points, bands at 4 k-points): 10 s on 4 vCPUs (AMD EPYC).", "Our DFT code, r²SCAN DFPT Γ-point phonons, permittivity and Born charges with their ground state (10 atoms, 72 k-points, further k-points of its own for the field's response): 42 s on 16 vCPUs (AMD EPYC).", "pydefect, finite-size charge corrections, 18 runs: 2 to 3 s each on 4 vCPUs, summing to 46 s.", "Its runs, timed or not, include those on the perfect crystal, and the semilocal search for the defect's structures."]}}